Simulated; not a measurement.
{"formula": "CaRu2Ga3", "space_group": "Cmcm", "property": "orbital make-up of the electronic states", "method": {"name": "r²SCAN, with Löwdin's projections of the states", "program": "our DFT code", "known_error": "In our tests on 61 crystals, our DFT code and VASP agreed within 0.05 eV on a centre and 1 point on a share nine times in ten, but another choice of orbitals often changes a share by 10 to 60% of itself, and typically moves a centre by 0.1 eV, or by 0.3 for an early metal's d and 0.7 for a metal's p."}, "notes": ["Our DFT code projects the states on free atoms' orbitals, made orthogonal by Löwdin's method, and our own script averages over energy, so counts and shares are approximate.", "A shell's centre is the mean energy of the middle 80% of its filled states, over all its element's atoms, and its marks are the means around their 10% and 90% points. Its count includes its share of the bonds, so a formally empty shell has one too.", "Energies are from the Fermi level, and states are counted down to −12 eV, or −17 for Ga 4s and Ga 4p. A shell may have gaps between its marks, so its centre is a mean and needn't be a level. Weight in a distant band can pull a mark far out, and the centre too.", "Densities of states are of both spins, and are converged to about 5%, except beside narrow peaks and in dips. Those at the Fermi level are averaged over about 0.1 eV, so beside a steep edge they take in its tail.", "The rest of the states lies in shells that aren't named, such as most elements' outer s, or in no orbital, as between the atoms. Most metals' empty p shells aren't projected on, so their neighbours' counts and shares take in part of that weight.", "The empty d shell of Ca is projected on for the shares, and not for the counts.", "The d shell of Ca is wide enough to take in part of the neighbours' states, so its weight at the Fermi level can be too high."], "structure": {"cell": {"a": 9.64, "b": 7.759, "c": 5.788}, "sites": [["Ca", "4c", 0, 0.1484, 0.25], ["Ru", "8e", 0.2916, 0, 0], ["Ga", "4c", 0, 0.5349, 0.25], ["Ga", "8g", 0.1938, 0.773, 0.25]], "relaxed_in": "r²SCAN", "starting_structure": "a calculated one from the Open Quantum Materials Database"}, "values": {"filled_shells": {"Ru 4d": {"electrons_per_atom": 7.6, "centre_eV": -2.1, "lower_mark_eV": -4.5, "upper_mark_eV": -0.6}, "Ga 4s": {"electrons_per_atom": 1.1, "centre_eV": -6.82, "lower_mark_eV": -9.1, "upper_mark_eV": -3.4}, "Ga 4p": {"electrons_per_atom": 2.2, "centre_eV": -3.18, "lower_mark_eV": -7.1, "upper_mark_eV": -0.8}}, "states_at_the_fermi_level_per_eV_per_atom": 0.46, "mean_states_per_eV_per_atom_in_ranges_from_the_fermi_level": {"−1.5 to 0 eV": 0.81, "−0.3 to 0 eV": 0.52, "0 to 0.3 eV": 0.5, "0 to 1.5 eV": 0.43}, "shares_at_the_fermi_level_percent": {"Ru 4d": 58, "Ga 4p": 26, "Ca 3d": 9, "Ga 4s": 2, "the rest": 5}, "states_at_the_fermi_level_per_eV_per_atom_of_its_element": {"Ca 3d": 0.23, "Ru 4d": 0.8, "Ga 4s": 0.02, "Ga 4p": 0.23}}, "ground_state": {"method": "r²SCAN", "program": "our DFT code", "energy_above_hull_meV_per_atom": 21, "magnetic_order": "none"}, "notes_on_the_results": {"notes": ["Within 1.5 eV of the Fermi level the density of states, per eV and atom and averaged over about 0.1 eV, is highest (1.17) at −1.30 eV. It stays above half of that from −2.48 to −0.23 eV, which reaches beyond those 1.5 eV. Within 1.5 eV of the Fermi level it is lowest (0.35) at +1.05 eV."]}, "run_times": {"this_property": ["Our DFT code, r²SCAN single point with density of states, 2 runs (12 atoms, 6×6×6 k-mesh, 1,452-point k-mesh for the density of states): 36 s each on 16 vCPUs (AMD EPYC).", "Of these, the runs added for the analysis of the shells (methods run: r²SCAN) used 9.6 vCPU-minutes.", "Of these, the runs added for the analysis of the Fermi level (methods run: r²SCAN) used 9.6 vCPU-minutes.", "A calculation may also rest on runs that weren't added for it."]}}